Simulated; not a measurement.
{"material": "amorphous SiO₂/largely crystalline HfO₂ with an oxide layer of 75% Te and 25% Ga", "family": "dipole layers between amorphous silica and largely crystalline hafnia", "design": {"dopant": "Ga", "codopant": "Te", "share": 75}, "added_cations_1e14_per_cm2": {"Ga": 1.81, "Te": 5.44}, "method": "Learned potentials made this structure. NEP89 quenched the two films, and PET-MAD relaxed them, and then, with every mass set to 25 u, melted the middle of the stack at 5000 K, held it at 3200 K for 4.5 ps, cooled it to 1400 K in 9 ps and then to 100 K, and relaxed it. r²SCAN at 500 eV (PAW, Γ point, dipole correction) then relaxed it for up to 12 steps, towards 0.12 eV/Å. Atoms tagged 0 stayed where the potentials put them, and those tagged 2 moved as one body. The undoped stacks' and crystalline oxides' values were calculated beforehand in the DFT code, with the same PAW files. A threshold shift is the vacuum step of a blank, which is the same stack with a layer of HfO₂, less this stack's.", "check_against_measurements": "This method missed its check: for six elements, differences between mean shifts were 0.32 V off, where 0.25 was allowed and predicting no change gives 0.44. That supports a large change's direction, and not its size. The other quantities are unchecked. No measured shift was compared for Ga. No measured shift was compared for Te.", "limits": "There is no silicon channel, gate metal or fixed charge, and the layer was put at the interface by hand. The potentials have no explicit long-range electrostatics. PET-MAD's energies favour large dipoles more than r²SCAN's do, so it probably exaggerates differences between layers. The slab's free faces can set its gap. The melt's height is fixed by an assumed volume for each oxide, which the added thickness mostly repeats.", "note": "This is one small glass. Its step scatters from glass to glass by 0.6 to 1.2 V, depending on the layer, so only the mean of many is a prediction. A state's shares are as the DFT code divides it among the atoms, and another division would give other shares.", "zero_of_the_shifts": "The blank only adds HfO₂ to HfO₂, which should shift nothing, yet its vacuum step lies 0.26 ± 0.05 V from that of the stack with no layer, for an unknown cause. So the zero of these shifts is unsure by about that much, and those from the blank were mostly more negative than the measured ones.", "threshold_shift_of_all_cells_V": {"mean": -0.64, "standard_error": 0.068, "cells": 127, "mean_from_the_stack_with_no_layer": -0.374}, "r2SCAN": {"vacuum_step_hafnia_less_silica_eV": -0.423, "slab_gap_eV": 3.495, "highest_filled_state_shares": {"O": 0.78, "Si": 0.0, "Hf": 0.01, "Ga": 0.0, "Te": 0.2}, "lowest_empty_state_shares": {"O": 0.43, "Si": 0.0, "Hf": 0.07, "Ga": 0.0, "Te": 0.5}, "threshold_shift_V": -1.136, "largest_force_left_eV_per_angstrom": 0.108, "dopants": {"Ga": {"effective_coordination_number": 4.22, "oxygen_bond_angstrom": 1.883, "share_of_its_oxygens_on_Si": 0.0, "share_of_its_oxygens_on_Hf": 0.88}, "Te": {"effective_coordination_number": 3.22, "oxygen_bond_angstrom": 1.916, "share_of_its_oxygens_on_Si": 0.32, "share_of_its_oxygens_on_Hf": 0.53}}, "Si_O_Si_bridges": 45, "oxygens_on_one_Si": 6, "O_O_bonds": 0}, "structure_from_the_learned_potentials": {"cell_angstrom": [10.5, 10.5, 30.0], "elements": "O O Si O O O O Si Si O O Si O O O Si O O Si Si Si O O Si O O O Si O O Si Si O O O O O Si Si O O O Si Si O O Si O O Si O O O O O O O O O Si O Si Si O O O O Si Si O O Si O Hf O Hf O Hf Hf O O Hf Hf O O O O Hf O O O O O O O Hf O Hf O Hf O Hf O O Hf O O Hf O O O Hf O Hf O O O O O Hf O O O Hf O O O O Hf Hf O Hf Hf Hf O O O Hf O O O O O Hf O O O O O O Ga O O O O Ga Te Te O O Te Te Te O O Te O", "tags": "01110100010100111001001000001100110001001010111011101010000110101111011111221112112122221122211211111212211122222222111112111212122112122221122211111111111111111111111", "positions_angstrom": [[2.293, 9.936, 7.34], [7.767, 0.678, 10.13], [5.059, 7.616, 12.333], [2.7, 5.52, 10.832], [10.026, 10.475, 7.545], [0.693, 5.558, 12.561], [7.614, 9.796, 6.236], [3.198, 8.731, 6.745], [0.568, 2.601, 8.813], [2.633, 10.301, 11.184], [9.346, 1.275, 5.448], [4.089, 10.462, 11.835], [1.461, 1.271, 8.82], [9.196, 4.045, 5.579], [5.899, 3.119, 12.434], [6.2, 6.35, 9.927], [9.183, 7.622, 12.566], [6.15, 9.936, 8.392], [1.002, 10.329, 8.239], [6.868, 4.157, 11.668], [3.392, 6.002, 7.621], [3.493, 7.612, 7.898], [7.545, 5.326, 12.576], [0.441, 7.893, 5.945], [5.853, 1.203, 6.43], [0.282, 7.858, 7.586], [1.754, 5.787, 7.688], [6.083, 5.442, 6.887], [7.638, 6.892, 10.491], [5.232, 0.204, 10.717], [0.398, 6.431, 8.397], [9.341, 2.633, 6.368], [5.957, 4.868, 10.542], [3.73, 3.104, 10.796], [2.081, 8.043, 5.673], [0.166, 2.857, 7.271], [4.703, 9.292, 6.263], [2.996, 4.236, 9.897], [6.062, 10.117, 6.775], [10.09, 9.16, 5.364], [3.598, 3.938, 13.305], [6.029, 2.026, 8.891], [4.224, 5.133, 14.244], [9.2, 10.286, 6.14], [0.797, 9.416, 9.611], [1.518, 3.733, 9.446], [1.371, 9.314, 11.119], [9.614, 5.577, 7.801], [9.137, 1.236, 12.191], [4.295, 2.866, 12.313], [9.854, 2.283, 9.783], [6.267, 6.156, 8.33], [6.625, 7.771, 12.76], [4.55, 5.86, 6.42], [1.816, 7.825, 11.579], [10.116, 6.56, 5.433], [7.469, 5.895, 6.114], [5.995, 3.833, 6.891], [8.076, 2.392, 7.348], [6.262, 0.564, 9.549], [4.407, 9.078, 12.621], [9.087, 5.544, 6.224], [8.683, 1.869, 10.782], [3.85, 4.76, 8.591], [0.289, 9.77, 12.262], [4.432, 6.433, 13.256], [5.074, 7.281, 10.706], [1.362, 6.306, 11.285], [6.465, 2.39, 7.373], [7.995, 3.297, 10.964], [0.361, 6.418, 9.989], [7.841, 6.865, 12.131], [2.647, 1.653, 19.792], [8.327, 0.702, 20.573], [4.654, 0.608, 22.627], [8.146, 1.87, 24.206], [8.004, 7.477, 18.953], [1.207, 5.754, 20.46], [3.133, 3.559, 19.214], [6.392, 3.021, 24.635], [6.46, 4.794, 20.926], [6.491, 8.743, 19.452], [9.892, 4.455, 23.103], [6.141, 9.31, 16.513], [4.654, 5.858, 22.621], [9.899, 0.579, 24.58], [1.143, 0.613, 22.622], [4.648, 7.117, 24.203], [8.79, 1.421, 16.431], [9.315, 3.749, 13.904], [9.902, 8.27, 24.633], [8.15, 8.586, 22.82], [4.651, 8.584, 22.814], [8.102, 10.015, 18.952], [2.059, 5.865, 18.361], [4.647, 1.87, 24.206], [7.813, 2.297, 19.535], [4.615, 6.29, 20.413], [9.817, 9.76, 20.883], [6.414, 3.734, 19.119], [4.924, 10.12, 18.827], [1.144, 1.87, 24.204], [4.71, 4.906, 18.937], [1.143, 3.337, 22.813], [1.146, 7.121, 24.2], [2.874, 10.001, 21.056], [2.968, 8.441, 16.976], [7.592, 10.412, 15.812], [6.403, 0.58, 24.577], [4.646, 3.332, 22.811], [2.896, 5.828, 24.565], [9.899, 9.707, 23.106], [8.142, 5.863, 22.622], [2.895, 4.451, 23.1], [8.144, 3.336, 22.815], [1.138, 5.861, 22.62], [6.381, 7.358, 20.909], [8.216, 4.766, 18.974], [6.493, 1.522, 15.081], [8.182, 6.102, 20.483], [2.75, 7.22, 20.28], [2.896, 8.268, 24.631], [3.071, 4.733, 20.97], [4.418, 0.645, 20.435], [9.777, 4.715, 21.006], [6.397, 5.828, 24.579], [1.142, 3.893, 19.615], [6.396, 8.27, 24.636], [9.695, 8.655, 18.886], [6.402, 9.703, 23.108], [8.154, 0.612, 22.624], [1.118, 0.439, 20.377], [9.718, 3.306, 19.387], [6.395, 4.455, 23.105], [8.629, 9.849, 14.172], [9.894, 3.022, 24.633], [2.896, 0.578, 24.573], [8.148, 7.118, 24.207], [2.895, 3.019, 24.631], [0.401, 7.644, 17.411], [10.168, 7.055, 20.112], [1.149, 8.587, 22.809], [9.893, 5.829, 24.575], [2.9, 9.703, 23.106], [1.142, 9.35, 19.108], [1.396, 3.681, 14.833], [0.874, 10.278, 15.988], [3.27, 5.59, 15.471], [6.394, 10.21, 20.971], [4.959, 2.486, 19.815], [4.609, 8.899, 17.369], [0.089, 1.333, 18.535], [6.288, 3.283, 17.163], [5.031, 7.564, 18.73], [5.622, 4.547, 14.842], [2.186, 7.834, 18.498], [0.133, 8.607, 15.764], [0.464, 3.665, 13.191], [10.028, 1.832, 20.826], [4.032, 1.319, 12.732], [1.688, 4.983, 16.48], [8.881, 9.704, 12.316], [7.014, 3.311, 15.456], [9.018, 9.092, 16.7], [10.135, 3.587, 17.346], [0.144, 1.814, 16.685], [2.585, 3.498, 17.233]]}, "structure_after_r2SCAN": {"cell_angstrom": [10.5, 10.5, 30.0], "elements": "O O Si O O O O Si Si O O Si O O O Si O O Si Si Si O O Si O O O Si O O Si Si O O O O O Si Si O O O Si Si O O Si O O Si O O O O O O O O O Si O Si Si O O O O Si Si O O Si O Hf O Hf O Hf Hf O O Hf Hf O O O O Hf O O O O O O O Hf O Hf O Hf O Hf O O Hf O O Hf O O O Hf O Hf O O O O O Hf O O O Hf O O O O Hf Hf O Hf Hf Hf O O O Hf O O O O O Hf O O O O O O Ga O O O O Ga Te Te O O Te Te Te O O Te O", "tags": "01110100010100111001001000001100110001001010111011101010000110101111011111221112112122221122211211111212211122222222111112111212122112122221122211111111111111111111111", "positions_angstrom": [[2.293, 9.936, 7.34], [7.795, 0.69, 10.091], [5.123, 7.721, 12.26], [2.72, 5.576, 10.788], [10.026, 10.475, 7.545], [0.746, 5.657, 12.545], [7.614, 9.796, 6.236], [3.198, 8.731, 6.745], [0.568, 2.601, 8.813], [2.67, 10.375, 11.176], [9.346, 1.275, 5.448], [4.116, 10.546, 11.85], [1.461, 1.271, 8.82], [9.196, 4.045, 5.579], [5.93, 3.211, 12.454], [6.235, 6.425, 9.915], [9.235, 7.7, 12.549], [6.15, 9.936, 8.392], [1.002, 10.329, 8.239], [6.89, 4.227, 11.652], [3.392, 6.002, 7.621], [3.493, 7.612, 7.898], [7.626, 5.383, 12.532], [0.441, 7.893, 5.945], [5.853, 1.203, 6.43], [0.282, 7.858, 7.586], [1.754, 5.787, 7.688], [6.083, 5.442, 6.887], [7.69, 6.942, 10.453], [5.265, 0.259, 10.734], [0.398, 6.431, 8.397], [9.341, 2.633, 6.368], [5.948, 4.973, 10.575], [3.74, 3.168, 10.854], [2.081, 8.043, 5.673], [0.166, 2.857, 7.271], [4.703, 9.292, 6.263], [2.999, 4.254, 9.908], [6.062, 10.117, 6.775], [10.09, 9.16, 5.364], [3.663, 4.022, 13.387], [6.029, 2.026, 8.891], [4.311, 5.306, 14.203], [9.2, 10.286, 6.14], [0.821, 9.432, 9.609], [1.532, 3.725, 9.453], [1.414, 9.379, 11.113], [9.614, 5.577, 7.801], [9.159, 1.286, 12.146], [4.331, 2.951, 12.367], [9.845, 2.325, 9.766], [6.267, 6.156, 8.33], [6.685, 7.842, 12.706], [4.55, 5.86, 6.42], [1.882, 7.89, 11.537], [10.116, 6.56, 5.433], [7.469, 5.895, 6.114], [5.995, 3.833, 6.891], [8.076, 2.392, 7.348], [6.28, 0.571, 9.548], [4.453, 9.157, 12.616], [9.087, 5.544, 6.224], [8.669, 1.913, 10.753], [3.85, 4.76, 8.591], [0.336, 9.836, 12.25], [4.491, 6.495, 13.093], [5.136, 7.427, 10.627], [1.403, 6.378, 11.262], [6.465, 2.39, 7.373], [7.932, 3.32, 10.876], [0.373, 6.453, 9.984], [7.908, 6.932, 12.096], [2.99, 2.259, 19.728], [8.682, 1.319, 20.54], [5.01, 1.264, 22.596], [8.502, 2.526, 24.175], [8.37, 8.104, 18.933], [1.557, 6.373, 20.44], [3.473, 4.168, 19.178], [6.748, 3.677, 24.604], [6.794, 5.436, 20.879], [6.843, 9.364, 19.41], [10.248, 5.112, 23.073], [6.523, 9.869, 16.577], [5.01, 6.514, 22.591], [10.255, 1.236, 24.549], [1.499, 1.27, 22.592], [5.004, 7.774, 24.172], [9.209, 1.971, 16.306], [9.403, 3.718, 13.624], [10.258, 8.927, 24.602], [8.506, 9.242, 22.789], [5.007, 9.241, 22.784], [8.447, 10.638, 18.912], [2.394, 6.412, 18.284], [5.003, 2.526, 24.175], [8.148, 2.931, 19.564], [4.98, 6.9, 20.365], [10.182, 10.386, 20.845], [6.756, 4.346, 19.089], [5.243, 10.723, 18.804], [1.5, 2.527, 24.174], [5.058, 5.514, 18.877], [1.499, 3.994, 22.783], [1.502, 7.777, 24.169], [3.227, 10.633, 21.027], [3.319, 9.011, 16.915], [7.958, 10.918, 15.815], [6.759, 1.236, 24.547], [5.002, 3.988, 22.78], [3.252, 6.484, 24.534], [10.255, 10.364, 23.076], [8.498, 6.52, 22.592], [3.251, 5.107, 23.07], [8.5, 3.993, 22.785], [1.494, 6.517, 22.589], [6.734, 7.994, 20.874], [8.566, 5.379, 18.943], [6.824, 2.0, 15.093], [8.532, 6.73, 20.443], [3.088, 7.815, 20.193], [3.252, 8.924, 24.6], [3.433, 5.362, 20.927], [4.772, 1.268, 20.404], [10.12, 5.352, 20.981], [6.753, 6.484, 24.548], [1.484, 4.502, 19.622], [6.752, 8.926, 24.606], [10.06, 9.288, 18.872], [6.758, 10.36, 23.078], [8.51, 1.269, 22.594], [1.477, 1.055, 20.353], [10.06, 3.911, 19.409], [6.751, 5.111, 23.075], [8.749, 10.025, 14.172], [10.25, 3.678, 24.602], [3.252, 1.235, 24.543], [8.504, 7.774, 24.176], [3.251, 3.676, 24.6], [0.759, 8.217, 17.4], [10.531, 7.674, 20.08], [1.505, 9.244, 22.778], [10.249, 6.486, 24.544], [3.256, 10.36, 23.075], [1.518, 9.969, 19.058], [1.311, 4.074, 14.911], [1.197, 10.719, 15.717], [3.382, 5.931, 15.36], [6.748, 10.845, 20.93], [5.296, 3.112, 19.794], [4.94, 9.489, 17.363], [0.32, 1.847, 18.57], [6.682, 3.796, 17.152], [5.386, 8.158, 18.7], [5.725, 4.796, 14.813], [2.516, 8.427, 18.434], [0.428, 9.071, 15.712], [0.636, 3.788, 13.195], [10.374, 2.469, 20.843], [4.072, 1.394, 12.759], [1.865, 5.484, 16.531], [8.936, 9.783, 12.328], [7.278, 3.799, 15.404], [9.41, 9.682, 16.718], [10.532, 4.1, 17.349], [0.528, 2.313, 16.724], [2.843, 4.028, 17.225]]}, "run_times": ["melt and quench of 2 cells with the learned potential PET-MAD, 64 runs (167 atoms): 2,304 to 5,700 s each on 4 vCPUs (AMD EPYC, Intel Xeon).", "r²SCAN relaxation, 128 runs (167 atoms): 124 to 1,288 s each on 16 vCPUs (AMD EPYC, Intel Xeon).", "HSE06 single point, 3 runs (167 atoms): 437 to 602 s each on 16 vCPUs (AMD EPYC)."]}